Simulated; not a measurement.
{"formula": "Sr2EuCu2GaO7", "space_group": "Ima2", "property": "Bader charges", "method": {"name": "r²SCAN+U (U = 3 eV on Cu), with Bader's analysis of the density", "program": "our DFT code", "known_error": "In our tests on over 100 crystals, our DFT code's and VASP's mean charges of an element differed by 0.01 e in the median, and by about 0.3 e at most, in perchlorates, where our DFT code's match a calculation with all the electrons."}, "notes": ["Sites are numbered by element in the order of the structure's list, and are given only where an element's atoms differ by 0.05 e or more.", "A Bader charge is not an oxidation state: in a salt it's usually smaller, and in an alloy it also counts how the atoms share the space.", "Our own script averages the atoms' charges, and gives any maximum of the density on a bond between two like atoms of a non-metal or metalloid to those atoms.", "The remaining notes are on the crystal's structure and ground state.", "r²SCAN puts Eu's filled 4f levels too high, which narrows the gap of a compound of divalent Eu or closes it, and its volume can be 5% too small. It also binds trivalent Eu too weakly, by about 0.6 eV for each Eu atom beyond its usual error, in our test against measurement.", "Beside the open 4f shell of trivalent Ce, Eu or Yb, the gap in r²SCAN+U usually opens at the 4f levels, and was 4 to 8 times too narrow in our tests on five oxides.", "r²SCAN+U can choose the wrong magnetic order, or give one to a crystal that really has none."], "caution": "The crystal's structure or ground state is in some doubt; see the notes after the results.", "values": {"mean_charges_e": {"Sr": 1.61, "Eu": 2.04, "Cu": 1.11, "Ga": 1.85, "O": -1.33}, "charges_of_unlike_sites_e": {"O1": -1.41, "O2": -1.28, "O3": -1.28, "O4": -1.41}, "mean_basin_volumes_Å3": {"Sr": 16.4, "Eu": 14.2, "Cu": 9.8, "Ga": 9.6, "O": 13.5}}, "structure": {"cell": {"a": 22.903, "b": 5.513, "c": 5.41}, "sites": [["Sr", "8c", 0.1514, 0.0163, 0], ["Eu", "4a", 0, 0, 0.0032], ["Cu", "8c", 0.0746, 0.5009, 0.0035], ["Ga", "4b", 0.25, 0.5702, 0.9628], ["O", "4b", 0.25, 0.6216, 0.6159], ["O", "8c", 0.064, 0.2483, 0.2522], ["O", "8c", 0.0668, 0.7504, 0.7541], ["O", "8c", 0.1767, 0.0453, 0.5272]], "relaxed_in": "r²SCAN+U (U = 3 eV on Cu)", "starting_structure": "a calculated one from the Materials Project"}, "ground_state": {"method": "r²SCAN+U", "program": "our DFT code", "energy_above_hull_meV_per_atom": 0, "magnetic_order": "ferrimagnetic", "kind_of_order_is_decided_in_this_method": false}, "notes_on_the_results": {"notes": ["The remaining notes are on the crystal's structure and ground state.", "Its Eu has a moment of about 6 μB, which marks it as trivalent, or nearly so. The real trivalent ion has no moment in its ground state, since its orbital moment, which is left out here, cancels its spin. r²SCAN+U also puts its one empty majority-spin 4f level at or just above the Fermi level, which closes any real gap or makes it far too narrow.", "The magnetic order is undecided, since the lowest states are too close to rank with confidence."]}, "run_times": {"this_property": ["Our DFT code, r²SCAN+U single point with Bader charges (26 atoms, 120 k-points, spin-polarised): 4.6 min on 16 vCPUs (AMD EPYC)."]}}